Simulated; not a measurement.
{"step": "SiCl2SiCl3* → SiCl3* + SiCl2*", "face": "NiSi₂(111)", "about": "Part of a network of reactions for the thermal atomic layer deposition of NiSi2 on itself. The slab was cut from the crystal at rev-vdW-DF2's lattice (a = 5.437 Å), and is 10.9 Å thick, with its lowest 50% of atoms held and Si outermost. In rev-vdW-DF2 it had the lowest surface energy of 18 endings of 9 low-index faces that aren't polar, each in its smallest cell, at chemical potentials midway between those of the film's equilibria with its two neighbouring solids. In rev-vdW-DF2's tests of this slab with Cl, CO and an adatom, a finer k-mesh than the energies' moved an energy of adsorption by up to 0.02 eV (2.5%), a wider cell (where the site was the same) by 0.009 eV (1.1%), and more held layers by 0.01 eV (1.2%), where the percentages are of those energies' mean size.", "method": "Plane-wave PAW DFT in our DFT code. rev-vdW-DF2 made the structures and vibrations, from starts that learned potentials proposed, and r²SCAN+rVV10, optB88-vdW and RPBE are single points on those structures. optB88-vdW is close kin to rev-vdW-DF2, so their agreement shows little, and RPBE has no dispersion, so it binds large fragments too weakly. A star marks what is adsorbed. Each fragment is alone in its cell on a clean face, where a film that grows is crowded and rough. Energies are electronic, with no zero-point energy unless they say so. The slab is Ni36Si72, with its lowest 54 atoms held, in a cell of 1.15 nm² by 30 Å, with a dipole correction. Its k-mesh is 2×2 shifted for structures and 3×3 shifted for energies, which are extrapolated from a Gaussian smearing of 0.2 eV. Each energy had a search for lower electronic states. rev-vdW-DF2's also tested for a magnet, and the other methods have spin only where it found one. Wavenumbers are with the slab held still, so by the reduced mass the stretch of a bond to one of its atoms is too low, by up to about half where that atom is much the lighter. Reactants and products are each at their lowest found, and apart, from runs that aren't among those timed here. Atoms count as bonded within 1.22 times the sum of their covalent radii plus 0.1 Å, and hollows of different stacking aren't told apart.", "search": "The learned potential PET-MAD began 18 scans and 40 guesses with the bonds half made, and refined the lowest, which it also tried at 24 other places. Another learned potential climbed from 32 copies of the lowest tops. DFT tried 2 of the lowest paths, and a lower one may exist. Moves between sites and conformers are taken to be faster than the step. One calculator jumped between all these structures, which is the likely cause of any warning on its trajectory's energy.", "known_errors": ["Against 15 barriers of small molecules on Ru, Rh, Ir and NiAl, derived from measurements (three are those of functionals that match molecular beams, one of them RPBE), the mean absolute error was 0.41 eV (46% of the mean size) in rev-vdW-DF2, 0.50 (55%) in r²SCAN+rVV10, 0.35 (39%) in optB88-vdW and 0.16 (18%) in RPBE. On average rev-vdW-DF2 put the 7 from the gas 0.56 eV (77%) too low, the 5 splittings on the surface 0.29 eV (31%) too low and the 3 recombinations 0.28 eV (22%) too high. In rev-vdW-DF2, 29 differences between them of over 0.2 eV (0.87 on average) were 58% off, and 86% had the right sign. So rev-vdW-DF2 missed our pass mark (0.2 eV and 25%, with differences under 50% off and 85% right in sign). RPBE met it. Trends between faces are barely tested. No measured case had a halogen, a precursor or a large ligand, or was on Mo or a silicide.", "A random 162 steps were searched again on PET-MAD alone, about three times as hard and from another seed. In rev-vdW-DF2 its top was over 0.1 eV lower (about 14% of a typical barrier) in 24, and that much higher in 11. Only 10 of the lower ones were converged saddles that lead to the products, and those were at most 0.5 eV lower.", "As a test of the program alone, VASP made r²SCAN+rVV10 single points on the same structures for 1099 steps of smaller fragments without spin. Its barriers differed from our DFT code's by a mean 0.004 eV (0.6% of their mean size), and by at most 0.03."], "outcome": "The top is a saddle that was converged on DFT's forces, with a negative curvature along its mode. DFT relaxations from its two sides gave the structures before and after it. Those could stop at 0.05 eV/Å, so either may be a shelf and no true minimum.", "top_above_the_reactants_eV": {"rev-vdW-DF2": 0.56, "r²SCAN+rVV10": 0.72, "optB88-vdW": 0.57, "RPBE": 0.89, "range": "0.33 eV, 48% of their mean size (0.16 eV without RPBE)"}, "reaction_energy_eV": {"rev-vdW-DF2": -0.27, "r²SCAN+rVV10": -0.26, "optB88-vdW": -0.24, "RPBE": -0.17, "range": "0.10 eV, 43% of their mean size (0.03 eV without RPBE)", "signs": "agree"}, "rates": {"about": "By transition-state theory, at kT/h over the highest in free energy of the top and the two sides, with no tunnelling, diffusion or count of equivalent paths. Where two fragments meet, a constant is per site, and is to be multiplied by both coverages. The adsorbate's atoms vibrate harmonically on a rigid slab, with imaginary modes and those under 50 cm⁻¹ raised to that, which understates the entropy of what is loosely bound.", "°C": [200, 300, 400], "forward": {"rev-vdW-DF2_zero_point_change_to_the_top_eV": -0.04, "rev-vdW-DF2_prefactor_over_the_top_at_300_°C_per_s": "3.4e+12", "log10_rate_constant_per_s": {"rev-vdW-DF2": [6.9, 7.9, 8.6], "r²SCAN+rVV10": [5.2, 6.5, 7.5], "optB88-vdW": [6.8, 7.8, 8.6], "RPBE": [3.4, 5.0, 6.2], "range": [3.5, 2.9, 2.4], "range_without_RPBE": [1.7, 1.4, 1.1]}}, "backward": {"rev-vdW-DF2_zero_point_change_to_the_top_eV": -0.02, "rev-vdW-DF2_prefactor_over_the_top_at_300_°C_per_s": "3.0e+12", "log10_rate_constant_per_s": {"rev-vdW-DF2": [3.8, 5.4, 6.4], "r²SCAN+rVV10": [2.3, 4.1, 5.4], "optB88-vdW": [4.0, 5.5, 6.6], "RPBE": [1.4, 3.4, 4.8], "range": [2.6, 2.1, 1.8], "range_without_RPBE": [1.7, 1.4, 1.2]}}}, "in_rev-vdW-DF2": {"apart": {"SiCl2SiCl3*": "Si to 1 Si", "SiCl3*": "Si to 1 Si", "SiCl2*": "Si to 2 Si"}, "along_the_path": {"before": {"eV_against_the_top_on_the_structures_mesh": -0.01, "parting_Si2–Si4_Å": 2.66, "bonded": "Si to 1 Si (×2)"}, "top": {"eV_against_the_top_on_the_structures_mesh": 0.0, "parting_Si2–Si4_Å": 2.88, "bonded": "Si to 1 Si (×2)"}, "after": {"eV_against_the_top_on_the_structures_mesh": -0.3, "parting_Si2–Si4_Å": 3.97, "bonded": "Si to 1 Si (×2); Cl to 1 Si"}}, "at_the_top": {"bonds_to_the_slab_Å": {"Si2–Si(s)": [2.4], "Si4–Si(s)": [2.39]}, "own_bonds_Å": {"Cl1–Si2": 2.1, "Si2–Cl3": 2.13, "Si2–Si4": 2.88, "Si4–Cl5": 2.08, "Si4–Cl6": 2.09, "Si4–Cl7": 2.17}, "bader_charge_e": -0.42, "bader_charges_e": {"Cl1": -0.72, "Si2": 1.28, "Cl3": -0.72, "Si4": 1.88, "Cl5": -0.72, "Cl6": -0.72, "Cl7": -0.71}, "work_function_eV": {"clean": 4.74, "with_it": 5.7}, "largest_move_of_a_slab_atom_Å": 0.11, "wavenumbers_cm-1": "24i 28 31 40 44 76 87 91 98 99 132 152 188 190 256 268 336 427 470 482 533", "structure_Å": "Cl1 0.00 0.00 3.49; Si2 0.37 -1.63 2.22; Cl3 2.38 -2.13 2.71; Si4 -1.50 -3.81 2.44; Cl5 -0.02 -4.67 3.62; Cl6 -2.66 -2.36 3.38; Cl7 -2.98 -5.39 2.59; Si(s) 0.65 -0.70 0.02; Si(s) -1.24 -3.98 0.07"}}, "notes": ["Past the top further bonds part, to give SiCl3* + SiCl* + Cl*, so the path doesn't end at the equation's products, and any backward rate follows only from detailed balance."], "run_times": ["a search for a fragment's poses with the learned potential PET-MAD (115 atoms): 915 s on 16 vCPUs (AMD EPYC).", "a search for a step's saddles with the learned potential PET-MAD (115 atoms): 1,582 s on 16 vCPUs (AMD EPYC).", "rev-vdW-DF2 search for a saddle and its ends in our DFT code, with the learned potential PET-MAD choosing the steps (115 atoms): 1,251 s on 16 vCPUs (AMD EPYC).", "rev-vdW-DF2 relaxation of a slab in our DFT code (108 atoms): 33 s on 16 vCPUs (AMD EPYC).", "rev-vdW-DF2 single point on a slab in our DFT code, with a search for lower electronic states, 3 runs (108 to 115 atoms): 26 to 1,625 s each on 16 vCPUs (AMD EPYC, Intel Xeon).", "r²SCAN+rVV10 single point on a slab in our DFT code, with a search for lower electronic states, 2 runs (108 to 115 atoms): 154 to 274 s each on 16 vCPUs (AMD EPYC).", "optB88-vdW single point on a slab in our DFT code, with a search for lower electronic states, 2 runs (108 to 115 atoms): 47 to 162 s each on 16 vCPUs (AMD EPYC).", "RPBE single point on a slab in our DFT code, with a search for lower electronic states, 2 runs (108 to 115 atoms): 34 to 103 s each on 16 vCPUs (AMD EPYC, Intel Xeon).", "searches for saddles and their ends with a learned potential, and not DFT (115 atoms): 17 s on one shared H100.", "rev-vdW-DF2 force constants of an adsorbate by finite differences in our DFT code, 2 runs (115 atoms): 361 to 1,549 s each on 16 vCPUs (AMD EPYC, Intel Xeon)."]}